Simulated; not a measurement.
{"property": "core-level binding energies and their shifts (XPS)", "surface": "hydroxylated α-Al₂O₃(0001), with 15.3 bridging OH per nm²", "species": "What this step leaves on the surface.", "step": "First ligand exchange, on hydroxylated α-Al₂O₃(0001), with 15.3 bridging OH per nm²: [Cu(iPr-amd)]₂ binds at O–H and loses iPr-amd as HiPr-amd", "equation": "O–H* + [Cu(iPr-amd)]₂ → O–Cu₂(iPr-amd)* + HiPr-amd", "notation": "A star marks what is bound to the surface. iPr-amd is N,N'-diisopropylacetamidinato.", "molecules": ["[Cu(iPr-amd)]₂, (N,N'-diisopropylacetamidinato)copper dimer", "HiPr-amd, N,N'-diisopropylacetamidine"], "structure_from": "r²SCAN+rVV10 in our DFT code relaxed it, after a search with a learned potential. In that functional the step's energy is -0.06 eV, where a negative one is downhill. That doesn't show that the step occurs, and the product may have lower forms.", "series": ["Core levels after a step on several surfaces: [Cu(iPr-amd)]₂ binds at X–H and loses iPr-amd as HiPr-amd, changing the surface"], "slab": "The slab was cut from the bulk crystal, with 4 Al–O₃–Al layers, of which the lowest is held. Each outer Al was replaced by three H. Its back is bare and relaxed. Here its cell has 49 Al, 84 O, 37 H, 2 Cu, 8 C and 2 N in all, on 1.37 nm², which makes 0.73 of the added species per nm².", "definition": "A binding energy is the energy that takes one electron out of that atom's core shell, with the other electrons relaxed and the nuclei held, as in the main line of an X-ray photoelectron spectrum (XPS). It counts from the clean face's vacuum level, with the substrate's own lines held where they are on the clean face, as spectra are aligned in practice. A measured spectrum counts from the sample's Fermi level, and so lies several eV lower, so it's the distances between the lines here, the substrate's included, that compare with one. A shift is this line less the other, so that a positive one is a higher binding energy. Its initial-state part is the change in the depth of the shell's Kohn–Sham level without a hole, and its final-state part is the rest, which is negative where the hole is better screened. Satellites, multiplets and vibrations are left out.", "method": "Plane-wave PAW DFT in VASP 6.6.1, in r²SCAN, HSE06 and PBEsol, all on that one structure, with a cutoff of 450 eV, real-space projectors, Gaussian smearing of 0.05 eV, the Γ point, and the Coulomb kernel cut off across the vacuum. The PAW files are Al_GW, O, H, Cu, C and N_GW. Each energy is the difference of two self-consistent total energies, with and without the hole (ΔSCF). The hole is spherical and has no spin, and the rest of the core is frozen. The runs have no spin. The electron leaves the slab. Our own classical correction turns the thin slab, with a hole in every cell, into a thick solid with one hole. It treats the hole as a charge in a layered dielectric (after Komsa and Pasquarello, Phys. Rev. Lett. 110, 095505, 2013), whose permittivity is the slab's own answer to a field in r²SCAN. With a hole the bands' fillings are held, with few or no empty bands, so VASP's warnings of too few bands and of their order are expected. The energy is minimised until a step gains under 3 meV, or for at most 16 steps (twice, if those still gain over 30), in PBEsol from the ground state's orbitals, and then in each other functional from the last one's. That aims at the state which grows out of the ground state, though where the hole pulls an empty level down, electrons can drift into it. Charges are Bader's, from critic2, and count the hole's own. They're only a rough guide to a shift, since a hole makes its atom's basin swell, and the border between two atoms of one element moves easily. So a species' gain of Bader electrons overstates what the hole draws from the slab, most of all where its atom is bonded to the surface. A bond here is a distance within about 0.4 Å of the sum of two covalent radii.", "scale": "The calculation gives only differences, so each functional is made to match one measured line of each element, which no shift depends on: Cu 2p3/2 at 932.7 eV from the Fermi level in copper (as given by the X-Ray Data Booklet), with HSE06 made to match r²SCAN on Cu(hfac)(vtms) gas instead; N 1s at 405.52 eV in NH3 gas (as given by Jana and Herbert, 2023); C 1s at 290.84 eV in CH4 gas (as given by Wang and Chong, 2025); O 1s at 539.9 eV in H2O gas (as given by Ozaki et al., 2016); Al 2p3/2 at 72.7 eV from the Fermi level in aluminium (as given by Preobrajenski et al., 2021), with HSE06 made to match r²SCAN on AlCl3 gas instead. ", "known_errors": "Our lab check was on OH, water and small molecules on oxides, half of them on TiO₂. r²SCAN missed 14 measured shifts between two lines of one element in one sample by 0.30 eV on average, or 11% of their mean size (HSE06 by 0.31 eV and PBEsol by 0.29 eV), and by 1.1 at most, and had the right sign in 14 of the 14 of 0.2 eV or more. It missed 4 distances between lines of unlike elements by 0.34 eV on average, or 0.16% (HSE06 by 0.26 eV and PBEsol by 0.53 eV), and by 0.5 at most. That met our own marks. It had no case like this one, with such a species on this sort of substrate, so these values' errors may be larger. A transition metal's own line in a compound is less sure: r²SCAN missed 6 measured shifts of Ti, Cr, Fe and Co between gases by 0.45 eV on average, or 18% (HSE06 by 0.30 eV). The scale of Cu and Al is set in a metallic crystal, and carries over to other materials less well. On such scales r²SCAN's binding energies of gases were off from measurements by -0.1 to +0.1 eV for Sn, -1.2 to -0.3 eV for Ti, -1.1 to -0.3 eV for Cr, +0.3 to +0.4 eV for Fe and +0.2 to +0.9 eV for Co (at most 0.3%), and no other element was tested. A distance between such a line and another element's has that error too, and shifts between like compounds should be surer. On the molecules by which we chose the PAW files, r²SCAN's shifts differed on average from those of all-electron PySCF, whose whole core relaxes, by 0.09 eV for Cu (16%; 3 molecules; 0.10 eV in the final-state part alone), 0.04 eV for N (1%; 8 molecules; 0.02 eV in the final-state part alone), 0.05 eV for C (1%; 10 molecules; 0.03 eV in the final-state part alone), 0.03 eV for O (2%; 8 molecules; 0.05 eV in the final-state part alone) and 0.15 eV for Al (6%; 6 molecules; 0.09 eV in the final-state part alone). In tests on a few insulators and semiconductors, a line moved by 0.03 eV on average and 0.16 at most with the holes twice as far apart, at the same coverage (21 holes, in PBEsol); by 0.03 eV on average and 0.10 at most with a thicker slab (9 holes, in PBEsol); by 0.01 eV on average and 0.08 at most with a finer k-mesh (15 holes, in PBEsol); by 0.03 eV on average and 0.13 at most with a cutoff of 600 eV and exact projectors (9 holes, in r²SCAN). Between our thin slabs of one compound, the distance of the substrate's own lines from each other varies by up to about 0.4 eV (0.7 in SrTiO₃). No shift of a surface species from a free molecule was checked against measurements, and such a one also has the error of the face's vacuum level. The lines are for this coverage, and include the field of the species in the other cells. In three PBEsol tests outside metals, a quarter of the coverage moved a line by 0.14 to 0.37 eV, or 14 to 27% of the species' change to the vacuum level. A line also depends on its structure: bonds 0.02 Å shorter moved one molecule's Hf 4f by 0.22 eV.", "substrate": {"about": "Its own lines are of a hole on one atom near the clean slab's middle, which is only 4 Å under its outermost atoms, moved by their initial-state shifts to the mean of that element's atoms there.", "binding_energy_eV": {"Al 2p3/2": {"r²SCAN": 77.52, "HSE06": 77.42, "PBEsol": 77.28}, "O 1s": {"r²SCAN": 534.24, "HSE06": 534.16, "PBEsol": 534.34}}, "standard_deviation_of_those_atoms'_levels_in_r²SCAN_eV": {"Al": 0.13, "O": 0.04}, "electronic_permittivity_in_the_slab's_middle_in_r²SCAN": 3.2, "change_of_the_vacuum_level_from_the_clean_face's_in_r²SCAN_eV": -0.17}, "lines": [{"line": "Cu 2p3/2", "atom": "Cu1", "which_is": "Cu in C8H17Cu2N2, bonded to N and Cu, and to O of the surface", "atoms_like_it_with_itself": 2, "bond_lengths_ang": {"N": [1.85], "Cu": [2.47], "surface O": [1.88]}, "height_over_the_clean_face's_outermost_heavy_atom_ang": 1.8, "binding_energy_eV": {"r²SCAN": 936.63, "HSE06": 936.73, "PBEsol": 936.65}, "shifts": [{"from": "free [Cu(iPr-amd)]2's Cu bonded to 2 N", "eV": {"r²SCAN": -0.86, "HSE06": -0.81, "PBEsol": -0.93}, "initial-state_part_in_r²SCAN_eV": -0.29, "final-state_part_in_r²SCAN_eV": -0.57}], "in_r²SCAN": {"bader_charge_without_and_with_the_hole_e": [0.56, 1.2], "species'_gain_of_bader_electrons_with_the_hole": 0.17, "range_of_the_like_atoms'_initial-state_shifts_from_this_one_eV": [0.0, 0.18], "correction_for_the_hole's_images_already_included_eV": 2.54}}, {"line": "N 1s", "atom": "N2", "which_is": "N in C8H17Cu2N2, bonded to 2 C and Cu", "atoms_like_it_with_itself": 2, "bond_lengths_ang": {"C": [1.33, 1.46], "Cu": [1.85]}, "height_over_the_clean_face's_outermost_heavy_atom_ang": 3.6, "binding_energy_eV": {"r²SCAN": 402.43, "HSE06": 402.46, "PBEsol": 402.59}, "shifts": [{"from": "free [Cu(iPr-amd)]2's N bonded to 2 C and Cu", "eV": {"r²SCAN": -0.54, "HSE06": -0.5, "PBEsol": -0.58}, "initial-state_part_in_r²SCAN_eV": 0.06, "final-state_part_in_r²SCAN_eV": -0.6}], "in_r²SCAN": {"bader_charge_without_and_with_the_hole_e": [-1.27, -1.2], "species'_gain_of_bader_electrons_with_the_hole": 0.15, "correction_for_the_hole's_images_already_included_eV": 2.69}}, {"line": "C 1s", "atom": "C3", "which_is": "C in C8H17Cu2N2, bonded to 2 N and C", "atoms_like_it_with_itself": 1, "bond_lengths_ang": {"N": [1.33, 1.33], "C": [1.51]}, "height_over_the_clean_face's_outermost_heavy_atom_ang": 4.1, "doubt": "Its energy was slow to settle, probably as electrons drifted into a level that the hole pulls down. So every functional's value may include some or all of that transfer, and a measured line may be split, or lie higher. ", "binding_energy_eV": {"r²SCAN": 290.64, "HSE06": 291.0, "PBEsol": 290.62}, "shifts": [{"from": "free [Cu(iPr-amd)]2's C bonded to 2 N and C", "eV": {"r²SCAN": -0.67, "HSE06": -0.59, "PBEsol": -0.7}, "initial-state_part_in_r²SCAN_eV": -0.02, "final-state_part_in_r²SCAN_eV": -0.65}], "in_r²SCAN": {"bader_charge_without_and_with_the_hole_e": [1.21, -0.19], "species'_gain_of_bader_electrons_with_the_hole": 0.16, "correction_for_the_hole's_images_already_included_eV": 2.69}}, {"line": "C 1s", "atom": "C4", "which_is": "C in C8H17Cu2N2, bonded to H, N and 2 C", "atoms_like_it_with_itself": 2, "bond_lengths_ang": {"H": [1.09], "N": [1.46], "C": [1.53, 1.53]}, "height_over_the_clean_face's_outermost_heavy_atom_ang": 4.2, "binding_energy_eV": {"r²SCAN": 290.29, "HSE06": 290.39, "PBEsol": 290.33}, "shifts": [{"from": "free [Cu(iPr-amd)]2's C bonded to H, N and 2 C", "eV": {"r²SCAN": -0.52, "HSE06": -0.46, "PBEsol": -0.56}, "initial-state_part_in_r²SCAN_eV": 0.03, "final-state_part_in_r²SCAN_eV": -0.55}], "in_r²SCAN": {"bader_charge_without_and_with_the_hole_e": [0.42, -0.74], "species'_gain_of_bader_electrons_with_the_hole": 0.12, "correction_for_the_hole's_images_already_included_eV": 2.74}}, {"line": "C 1s", "atom": "C5", "which_is": "C in C8H17Cu2N2, bonded to 3 H and C", "atoms_like_it_with_itself": 4, "bond_lengths_ang": {"H": [1.09, 1.09, 1.1], "C": [1.53]}, "height_over_the_clean_face's_outermost_heavy_atom_ang": 3.8, "binding_energy_eV": {"r²SCAN": 289.27, "HSE06": 289.36, "PBEsol": 289.24}, "shifts": [{"from": "free [Cu(iPr-amd)]2's C bonded to 3 H and C (the mean of 8 such atoms, at 289.90 eV in r²SCAN)", "eV": {"r²SCAN": -0.62, "HSE06": -0.56, "PBEsol": -0.68}, "initial-state_part_in_r²SCAN_eV": -0.01, "final-state_part_in_r²SCAN_eV": -0.61}], "in_r²SCAN": {"bader_charge_without_and_with_the_hole_e": [-0.03, -1.13], "species'_gain_of_bader_electrons_with_the_hole": 0.11, "range_of_the_like_atoms'_initial-state_shifts_from_this_one_eV": [-0.02, 0.14], "correction_for_the_hole's_images_already_included_eV": 2.71}}, {"line": "C 1s", "atom": "C6", "which_is": "C in C8H17Cu2N2, bonded to 3 H and C", "atoms_like_it_with_itself": 1, "bond_lengths_ang": {"H": [1.09, 1.09, 1.09], "C": [1.51]}, "height_over_the_clean_face's_outermost_heavy_atom_ang": 5.5, "binding_energy_eV": {"r²SCAN": 289.83, "HSE06": 289.95, "PBEsol": 289.82}, "shifts": [{"from": "free [Cu(iPr-amd)]2's C bonded to 3 H and C (the mean of 2 such atoms, at 290.34 eV in r²SCAN)", "eV": {"r²SCAN": -0.51, "HSE06": -0.45, "PBEsol": -0.55}, "initial-state_part_in_r²SCAN_eV": 0.04, "final-state_part_in_r²SCAN_eV": -0.55}], "in_r²SCAN": {"bader_charge_without_and_with_the_hole_e": [-0.01, -1.11], "species'_gain_of_bader_electrons_with_the_hole": 0.13, "correction_for_the_hole's_images_already_included_eV": 2.85}}, {"line": "O 1s", "atom": "O7", "which_is": "surface O bonded to H and 2 Al, and to Cu of the species", "atoms_like_it_with_itself": 1, "bond_lengths_ang": {"H": [0.98], "Al": [1.89, 1.99], "species Cu": [1.88]}, "hydrogen_bonds": ["donated to O, 2.03 Å from the H", "donated to O, 2.05 Å from the H"], "height_over_the_clean_face's_outermost_heavy_atom_ang": 0.0, "binding_energy_eV": {"r²SCAN": 536.03, "HSE06": 535.96, "PBEsol": 536.06}, "shifts": [{"from": "the substrate's own line", "eV": {"r²SCAN": 1.79, "HSE06": 1.8, "PBEsol": 1.72}, "initial-state_part_in_r²SCAN_eV": 1.46, "final-state_part_in_r²SCAN_eV": 0.33}], "in_r²SCAN": {"bader_charge_without_and_with_the_hole_e": [-1.44, -0.93], "correction_for_the_hole's_images_already_included_eV": 2.36}}, {"line": "O 1s", "atom": "O8", "which_is": "surface O bonded to 2 Al, and to Cu of the species", "atoms_like_it_with_itself": 1, "bond_lengths_ang": {"Al": [1.78, 1.85], "species Cu": [1.8]}, "hydrogen_bonds": ["accepted from O, 2.08 Å from the H"], "height_over_the_clean_face's_outermost_heavy_atom_ang": -0.1, "binding_energy_eV": {"r²SCAN": 533.4, "HSE06": 533.3, "PBEsol": 533.62}, "shifts": [{"from": "the substrate's own line", "eV": {"r²SCAN": -0.84, "HSE06": -0.85, "PBEsol": -0.72}, "initial-state_part_in_r²SCAN_eV": -0.65, "final-state_part_in_r²SCAN_eV": -0.19}], "in_r²SCAN": {"bader_charge_without_and_with_the_hole_e": [-1.46, -0.87], "correction_for_the_hole's_images_already_included_eV": 2.37}}], "agreement_of_the_functionals": {"shifts_whose_sign_they_agree_on": 8, "shifts_whose_sign_they_disagree_on": 0, "their_mean_span": "0.10 eV, or 13% of the shifts' mean size"}, "clean_face's_top_atoms'_binding_energies_in_r²SCAN_eV": ["O bonded to H and 2 Al, 0.0 Å deep: 535.89", "O bonded to 4 Al, 2.2 Å deep: 534.48"], "structure": {"about": "In Å, with z along the outward normal. The atoms with lines are numbered, and the rest of the species and the slab's nearest atoms follow.", "cell_ang": [[12.576, 0.0, 0.0], [-6.288, 10.891, 0.0], [0.0, 0.0, 23.0]], "atoms": ["Cu1 0.00 0.00 0.00", "N2 -0.31 0.48 1.76", "C3 -1.49 0.31 2.35", "C4 0.77 1.24 2.40", "C5 2.11 0.61 2.05", "C6 -1.72 0.87 3.74", "O7 0.36 -0.40 -1.80", "O8 -2.32 -1.07 -1.85", "Cu -2.35 -0.77 -0.07", "C 0.72 2.70 1.97", "N -2.46 -0.35 1.72", "C -3.76 -0.61 2.36", "C -4.75 0.50 2.03", "C -4.31 -1.95 1.89", "H 1.53 3.28 2.43", "H -0.23 3.17 2.24", "H 0.83 2.77 0.88", "H 0.67 1.18 3.49", "H 2.15 -0.43 2.37", "H 2.29 0.63 0.97", "H 2.93 1.15 2.54", "H -1.32 0.19 4.50", "H -1.22 1.83 3.85", "H -2.77 1.01 3.95", "H -3.64 -0.67 3.44", "H -4.38 1.48 2.34", "H -5.72 0.33 2.50", "H -4.90 0.53 0.94", "H -4.52 -1.93 0.82", "H -5.24 -2.19 2.42", "H -3.59 -2.75 2.08", "H 0.53 -1.37 -1.84", "Al -1.23 0.04 -2.71", "Al -2.09 -2.51 -3.01", "Al 1.54 0.60 -3.06", "H -4.39 -0.91 -1.82", "H -3.22 -2.98 -0.98", "H 1.63 1.71 -1.00", "H -3.97 1.46 -0.96", "H -6.39 0.22 -1.00", "H -0.98 -3.05 -0.94", "O -0.90 -1.38 -3.97", "O -0.64 -3.05 -1.83", "O 2.92 0.06 -1.82", "O -3.27 -3.49 -1.80", "O -0.05 1.02 -3.95", "O 1.27 2.05 -1.83", "O -2.56 0.56 -3.99", "O -3.66 -2.09 -3.98", "O 1.93 -1.01 -3.95", "O -5.17 -1.50 -1.81", "O -1.57 1.59 -1.82", "H -0.38 4.53 -0.95", "O 2.18 -2.57 -1.83", "H -0.81 2.20 -1.80"]}, "run_times": ["the ground state of a slab in VASP, in PBEsol and then r²SCAN and then HSE06, with its answer to a field (182 atoms): 2,109 s on 16 vCPUs (AMD EPYC).", "a core hole of a slab in VASP, in PBEsol and then r²SCAN and then HSE06, 8 runs (182 atoms): 1,057 to 2,320 s each on 16 vCPUs (AMD EPYC, Intel Xeon)."]}